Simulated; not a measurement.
{"material": "P3₂21 SiO₂(10-10) on P6₃mc MoN(11-20)", "what": "A dielectric film's permittivity, and the inverse capacitance of its ideal interface, calculated in r²SCAN+rVV10", "check_against_measurements": "The interface capacitance from this method failed its check against measurements, so it is only an ideal, abrupt interface's and shouldn't be taken for a real device's. On six measured capacitors it did worse than guessing, being about 60 m²/F too low for two of amorphous Al₂O₃, for which sapphire stood in, and from 7 too low to 9 too high for the others. The permittivities were far better than guessing, but also missed the bars that were set beforehand: the static one through a few crystals with soft modes, and the electronic one narrowly.", "cell": {"method": "Both lattices are from r²SCAN+rVV10 in VASP, and the electrode is strained to fit the film. This is the pair's smallest fit, whose faces needn't be those that would grow. The learned potential PET-MAD, with D3's dispersion, relaxed 120 placings and chose the endings and how the two lie. r²SCAN+rVV10 in our DFT code then relaxed the stack to 0.01 eV/Å, within any symmetry that it nearly had, and with the electrode's last 3 Å held where that potential left it. The DFT runs have no spin. It wasn't searched for unstable modes, and nothing tests whether the two would react.", "film": {"bulk_lattice_lengths_A": [4.874, 4.874, 5.383], "atoms": 90, "thickness_between_outer_atoms_A": 19.9, "plane_at_the_interface_before_relaxing": "2 O"}, "electrode": {"bulk_lattice_lengths_A": [5.733, 5.733, 5.637], "atoms": 64, "thickness_between_outer_atoms_A": 10.7, "plane_at_the_interface_before_relaxing": "4 Mo and 4 N", "strain_in_the_plane": "−1.8% and −4.5%"}, "shortest_distance_across": "1.72 Å, from the electrode's N to the film's Si"}, "definitions": "The permittivity is along the film's normal. For a film of thickness t, 1/C per area is t/(ε ε₀) plus this one interface's inverse capacitance, and a capacitor's other interface adds its own. t counts from where the film would begin if all its atoms had the density of its middle, and each Å by which that plane is moved into the film adds 11.29/ε m²/F. A negative value only means that the film acts thinner than t. The added oxide thickness is the same quantity in Å of SiO₂. The electrode's imperfect screening is included. A small part of that, the Fermi level's rise within its bands, was worked out from its levels outside the program. Here t counts from 0.27 Å above the electrode's highest atom. Our DFT code's own output counts t from the input's dielectric_boundary, midway between the two sides, and lacks that small part, so it prints another value.", "with_relaxed_ions": {"method": "r²SCAN+rVV10, on 5×3 k-points with 0.15 eV of Gaussian smearing. A charged sheet over the film draws in 3×10¹² electrons per cm², and the values come from a straight line through the potential's change in the film. The ions relax in its field, at 0 K, with the film free along its normal and in shear but clamped in its plane. Constant forces cancel those that the first relaxation left.", "program": "Our DFT code (PAW, 500 eV)", "known_error": "The permittivity was a median of 4% from measurements at room temperature, on 39 crystals, but four of the five measured above 30 came out 18 to 110% too high. The inverse capacitance failed its check, and in trials on about 40 stacks a thicker film, a tighter relaxation or an electrode's finer k-mesh moved it by up to 0.8 m²/F, but for one that then fell into another structure.", "warnings": ["Some of these results are doubtful; see the notes after them."], "errors_from_the_lines_bend_and_any_leak_alone": {"permittivity": 0.09, "inverse_capacitance_m2_per_F": 0.5}, "static_permittivity": 4.6, "inverse_interface_capacitance_m2_per_F": -1.0, "added_oxide_thickness_A": -0.3, "notes_on_the_results": {"warnings": ["The gate stack's results may be inaccurate because the permittivity varies by 1.9% near the middle of the film. Use a thicker film of one material."]}}, "with_frozen_ions": {"method": "r²SCAN+rVV10, on 5×3 k-points with 0.15 eV of Gaussian smearing. A charged sheet over the film draws in 3×10¹² electrons per cm², and the values come from a straight line through the potential's change in the film. The ions are frozen.", "program": "Our DFT code (PAW, 500 eV)", "known_error": "The permittivity was 5% too high on average, against 36 measured crystals. This inverse capacitance wasn't compared with measurements. A k-mesh twice as fine moved it by up to 0.3 m²/F on ten electrodes. VASP repeated it within 0.5 on five of the six stacks that had a value in both codes.", "errors_from_the_lines_bend_and_any_leak_alone": {"permittivity": 0.006, "inverse_capacitance_m2_per_F": 0.1}, "electronic_permittivity": 2.43, "inverse_interface_capacitance_m2_per_F": -1.8, "added_oxide_thickness_A": -0.6}, "bulk_crystal": {"method": "The dielectric response of the film's bulk crystal in r²SCAN+rVV10, along the film's normal, at 0 K and in a fixed cell", "program": "our DFT code", "known_error": "Against measurements, the electronic value was 5% too high on average (41 crystals). The static one was a median of 5% off (43), but up to 60% too high where a mode is soft, and over three times too high in rutile.", "pressure_at_this_lattice_GPa": -0.2, "static_permittivity": 4.51, "electronic_permittivity": 2.43}, "structure": {"about": "As relaxed above. The first 90 atoms are the film's.", "cell_in_the_plane_A": [[0.0, 5.383], [-9.748, 0.0]], "symbols": "O Si O O O Si Si O O O Si O O O Si Si O O O Si O O O Si Si O O O Si O O O Si Si O O O Si O O O Si Si O O O Si O O O Si Si O O O Si O O O Si Si O O O Si O O O Si Si O O O Si O O O Si Si O O O Si O O O Si Si O O Mo Mo N N N N Mo Mo Mo Mo Mo Mo N N N N Mo Mo N N N N Mo Mo Mo Mo Mo Mo N N N N Mo Mo N N N N Mo Mo Mo Mo Mo Mo N N N N Mo Mo N N N N Mo Mo Mo Mo Mo Mo N N N N", "positions_A": "-1.24 5.04 37.62; -5.28 3.97 36.96; -0.79 2.42 36.78; -3.94 4.25 36.10; -2.84 1.24 35.54; -1.35 1.81 35.40; -3.80 5.45 35.01; -0.39 0.68 34.74; -1.38 3.09 34.38; -3.24 4.82 33.64; -2.27 3.63 33.14; -3.15 2.40 32.58; -1.30 4.21 31.99; -0.31 1.21 31.41; -3.70 1.80 31.19; -1.27 0.01 30.89; -2.75 0.61 30.65; -3.72 3.00 30.10; -0.72 4.79 29.50; -4.66 3.59 28.93; -0.73 2.40 28.37; -3.73 4.19 27.76; -2.76 1.20 27.23; -1.28 1.80 26.99; -3.71 0.01 26.69; -0.32 0.61 26.46; -1.31 2.98 25.89; -3.14 4.82 25.29; -2.23 3.61 24.72; -3.19 2.47 24.12; -1.26 4.19 23.57; -0.32 1.20 23.01; -3.72 1.81 22.75; -1.27 0.01 22.49; -2.76 0.59 22.30; -3.78 2.94 21.58; -0.74 4.78 21.08; -4.85 3.51 20.51; -1.02 2.28 20.23; -4.19 3.89 19.09; -2.99 0.75 19.36; -1.67 1.58 18.94; -3.94 5.31 18.31; -0.58 0.52 18.20; -2.11 2.55 17.75; -6.11 5.04 37.62; -0.41 3.97 36.96; -5.66 2.42 36.78; -8.82 4.25 36.11; -7.72 1.24 35.55; -6.23 1.81 35.40; -8.67 5.45 35.01; -5.27 0.68 34.74; -6.25 3.09 34.38; -8.12 4.82 33.64; -7.14 3.63 33.14; -8.03 2.40 32.58; -6.17 4.21 31.99; -5.18 1.20 31.41; -8.58 1.80 31.19; -6.14 0.01 30.89; -7.62 0.61 30.65; -8.60 3.00 30.10; -5.60 4.79 29.50; -9.54 3.60 28.93; -5.60 2.40 28.38; -8.61 4.19 27.76; -7.63 1.20 27.22; -6.15 1.80 26.99; -8.58 0.01 26.68; -5.19 0.61 26.46; -6.18 2.99 25.89; -8.02 4.82 25.29; -7.10 3.61 24.72; -8.06 2.45 24.14; -6.14 4.19 23.57; -5.20 1.22 23.03; -8.59 1.80 22.76; -6.14 0.02 22.50; -7.63 0.59 22.30; -8.65 2.95 21.61; -5.58 4.83 21.09; -9.71 3.48 20.52; -5.96 2.34 20.27; -9.01 3.87 19.12; -7.90 0.79 19.32; -6.57 1.65 18.96; -8.78 5.25 18.29; -5.46 0.61 18.26; -6.95 2.63 17.75; -8.66 1.23 6.19; -3.79 3.86 6.19; -2.24 2.48 6.00; -0.42 5.29 6.03; -7.11 2.60 6.00; -5.30 5.18 6.03; -3.73 1.16 6.27; -8.61 3.93 6.28; -6.21 1.21 7.17; -6.24 3.90 7.56; -1.33 3.88 7.17; -1.37 1.19 7.55; -2.97 5.14 7.56; -9.46 2.53 7.54; -7.84 5.33 7.56; -4.59 2.55 7.54; -3.70 1.21 8.92; -8.58 3.88 8.92; -6.98 2.44 8.91; -5.44 5.35 8.94; -2.11 2.65 8.91; -0.57 5.12 8.94; -8.69 1.18 9.14; -3.82 3.91 9.14; -1.33 1.21 10.26; -1.46 3.90 10.53; -6.20 3.87 10.26; -6.34 1.18 10.53; -7.91 5.12 10.52; -4.59 2.44 10.49; -3.03 5.35 10.52; -9.47 2.65 10.49; -8.61 1.22 11.86; -3.74 3.87 11.85; -2.15 2.43 11.87; -0.59 5.32 11.89; -7.03 2.66 11.87; -5.46 5.15 11.89; -3.85 1.17 12.14; -8.73 3.92 12.14; -6.23 1.21 13.23; -6.38 3.90 13.45; -1.36 3.88 13.24; -1.50 1.19 13.45; -3.07 5.12 13.48; -9.48 2.46 13.47; -7.95 5.36 13.48; -4.61 2.63 13.47; -3.83 1.22 14.89; -8.70 3.87 14.90; -7.10 2.45 14.80; -5.49 5.26 14.83; -2.21 2.63 14.82; -0.62 5.19 14.83; -8.72 1.18 15.13; -3.84 3.92 15.13; -1.45 1.21 16.14; -1.59 3.92 16.27; -6.35 3.88 16.13; -6.42 1.18 16.24; -8.06 5.17 16.73; -4.81 2.52 16.22; -3.21 5.27 16.74; -9.68 2.61 16.23"}, "run_times": ["structure search with the learned potential PET-MAD and D3 (154 atoms): 661 s on 16 vCPUs (Intel Xeon).", "r²SCAN+rVV10 relaxation of the stack in our DFT code (154 atoms): 461 s on 32 vCPUs (AMD EPYC).", "r²SCAN+rVV10 gating of the stack with frozen ions in our DFT code (154 atoms): 658 s on 16 vCPUs (AMD EPYC).", "r²SCAN+rVV10 gating of the stack with relaxed ions in our DFT code (154 atoms): 2,466 s on 32 vCPUs (AMD EPYC).", "r²SCAN+rVV10 dielectric response of the bulk crystal in our DFT code (9 atoms): 28 s on 16 vCPUs (AMD EPYC)."]}